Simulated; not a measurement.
{"formula": "Li2UMo2O10", "space_group": "P-1", "property": "lattice thermal conductivity", "of": {"temperature_K": 600}, "method": {"name": "the phonons' Boltzmann equation with three-phonon, four-phonon and isotope scattering, and wave-like tunnelling between branches, on forces from r²SCAN", "program": "The DFT code, phono3py 4.13 and FourPhonon 1.3, with our own scripts for the force constants", "known_error": "In our tests near 300 K, some in PBEsol, crystals that were too anharmonic for this method or had imaginary modes came out at 0.3 to 4 times the measured value."}, "notes": ["An element's sites are numbered in the order in which the structure lists them.", "Wavevectors q are in the reciprocal axes of the conventional cell.", "The vibrations are calculated without spin–orbit coupling, which can shift them with such heavy atoms.", "The remaining notes are on the crystal's structure and ground state.", "Where empty 5f levels set the gap, that in r²SCAN can be far narrower than a hybrid functional's, and we haven't tested it against measurement.", "With spin–orbit coupling a gap in r²SCAN is usually too narrow, so it needn't be nearer the real one than the gap without."], "caution": "Some of these results are doubtful; see the notes after them.", "structure": {"cell": {"a": 5.391, "b": 5.814, "c": 8.241, "alpha": 108.1, "beta": 100.44, "gamma": 104.6}, "sites": [["Li", "2i", 0.4768, 0.2148, 0.4263], ["U", "1a", 0, 0, 0], ["Mo", "2i", 0.0813, 0.3459, 0.6949], ["O", "2i", 0.0235, 0.6256, 0.8243], ["O", "2i", 0.2085, 0.2072, 0.8439], ["O", "2i", 0.2215, 0.8724, 0.4555], ["O", "2i", 0.3043, 0.4316, 0.5777], ["O", "2i", 0.31, 0.061, 0.1593]], "relaxed_in": "r²SCAN", "starting_structure": "a measured one from the Crystallography Open Database"}, "values": {"conductivity_W_per_m_K": null}, "ground_state": {"method": "r²SCAN", "program": "dft", "energy_above_hull_meV_per_atom": 0, "magnetic_order": "none"}, "notes_on_the_results": {"notes": ["The conductivity isn't settled, since at 600 K the calculated widths of its phonons are on average 20.3% of their frequencies, counting none as over 100%, and we trust this perturbation theory only up to 8%. Without four-phonon scattering, whose calculated rates are unsure once they are so high, the mean width would be 9.6%. The fitted force constants give no imaginary phonon.", "The solution itself came to 0.86 W/(m K), as a mean over directions. That and the figures below may be far off, and count as no values. In our tests, crystals that were too anharmonic mostly came out at 0.4 to 0.9 times their measured conductivities, but CuI at 4 times. The force constants were fitted to the forces in 142 randomly displaced supercells, with Born charges found by perturbation theory with r²SCAN.", "By direction, the solution came to 0.73 W/(m K) along a, 0.98 along b and 0.86 along c, and its principal values are 0.70, 0.86 and 1.02. The lowest lies 12° from the normal to b and c.", "The heat capacity is 2.48 MJ/(m³ K). In displacements as large as classical thermal motion's, the cubic forces are 22% of the harmonic ones. The strongest bonds set that figure, which says little of a loosely held atom. Over all the modes, most of which carry little heat, the phonons' widths are on average 20.3% of their frequencies, and would be 9.6% without four-phonon scattering. Four-phonon collisions make 50% of the scattering of those that carry the heat.", "Half of the heat is carried by phonons below 44 cm⁻¹, and nine tenths below 838, in a spectrum that reaches 965 and whose widest gap runs from 453 to 717. Half is carried by free paths of over 1.3 nm, in modes that hold 2.1% of the heat capacity. Half is carried by phonons that are faster than 1.9 km/s, and half by those that live longer than 0.92 ps. These medians follow whichever modes still carry the heat, so more scattering can raise them.", "By frequency, in steps of 100 cm⁻¹ from zero, the shares of the heat are 66, 7, 3, 4, 2, 0, 0, 4 and 10%, with 4% above 900. By branch, counted from the lowest at each wavevector, the first 6 carry 19, 21, 18, 4, 3 and 2%, and the other 39 together 34%.", "These are the 8 modes with the largest shares of the heat on this mesh of 567 wavevectors, each with its number of equivalent wavevectors, its frequency, speed and lifetime, and their joint share: branch 3 at q = (0, 0, 1/7), ×2, 23 cm⁻¹, 3.8 km/s, 6.6 ps, 3.3%; branch 2 at q = (0, 0, 1/7), ×2, 14 cm⁻¹, 2.4 km/s, 9.0 ps, 1.8%; branch 1 at q = (1/9, 0, −1/7), ×2, 13 cm⁻¹, 1.9 km/s, 8.7 ps, 1.2%; branch 2 at q = (1/9, −1/9, 0), ×2, 16 cm⁻¹, 1.9 km/s, 7.7 ps, 1.2%; branch 3 at q = (1/9, 0, 0), ×2, 22 cm⁻¹, 2.8 km/s, 3.7 ps, 1.2%; branch 2 at q = (1/9, 0, 0), ×2, 12 cm⁻¹, 1.9 km/s, 8.2 ps, 1.2%; branch 1 at q = (0, 1/9, 0), ×2, 12 cm⁻¹, 1.9 km/s, 8.2 ps, 1.1%; branch 1 at q = (1/9, −1/9, 0), ×2, 13 cm⁻¹, 2.5 km/s, 4.3 ps, 1.1%. The modes nearest Γ also stand for the longer waves that the mesh misses, so their shares, and those of the lowest frequencies, depend on the mesh. The four-phonon rates are sampled at random, so the lifetime and share of a mode that is scattered mostly that way can be far off.", "It would be 49% higher without four-phonon scattering, the same with one isotope of each element, and the same by relaxation times, which treat every collision as resisting the flow. Tunnelling between modes gives 66% of it, or 0.57 W/(m K), which is left out of the shares of the heat above. Our own correction for the longest sound waves, which phono3py's mesh samples poorly, gives 3% of the conductivity. In grains of 100 nm, whose walls scatter every phonon, it is 0.85 W/(m K), or 99% as much. That includes 0.57 W/(m K) of tunnelling, which was calculated again with the walls' scattering added to the modes' widths. Of the heat in those grains, tunnelling aside, half is carried below 47 cm⁻¹ and nine tenths below 842, and the lowest three branches carry 56%. With tunnelling, the conductivity within such a grain is 0.72 W/(m K) along a, 0.97 along b and 0.84 along c. Tunnelling isn't calculated again for the mean values without four-phonon scattering and with one isotope of each element, but is held at 0.57 W/(m K).", "By the fitted force constants, the lowest optical mode at Γ is 72 cm⁻¹, with 69% of its kinetic energy on O (36% on O1 and 15% on O2) and 31% on Mo; and the lowest mode of the waves that double the cell, at q = (1/2, 0, 1/2), is 27 cm⁻¹, with 57% of its kinetic energy on U, 24% on O and 17% on Mo. Under 40 cm⁻¹ the fit can be off by tens of cm⁻¹, and can hide a weak instability. A mode can be low because its atoms are heavy, so these shares needn't show which atom is held most loosely.", "At 600 K its phonons are strongly damped. Heat then also shifts their frequencies, which is left out, and can change the value by a third or more. The widths and the four-phonon share may be too high, and the conductivity too low, since the crystal has stiff bonds, with phonons up to 965 cm⁻¹, and where such bonds swing, as in a molecular ion, this method can overstate four-phonon scattering.", "A separate calculation of its harmonic spectrum, by frozen waves, found no imaginary mode at its own wavevectors."]}, "run_times": {"this_property": ["Drawing of randomly displaced supercells: 2 s on 4 vCPUs (AMD EPYC).", "r²SCAN single point, 100 runs: from 8 s (60 atoms, 2×2×2 k-mesh) to 24 s (75 atoms, 9 k-points) on 16 vCPUs (AMD EPYC), summing to 21 min.", "r²SCAN single point, 46 runs: from 21 s (45 atoms, 6 k-points) to 31 s (45 atoms, 2×2×2 k-mesh) on 4 vCPUs (AMD EPYC), summing to 20 min.", "r²SCAN DFPT permittivity and Born charges with their ground state (15 atoms, 75 k-points, 144-point k-mesh for the field's response in a reduced basis, 384-point k-mesh for the sum of the electric susceptibility): 2.9 min on 16 vCPUs (AMD EPYC).", "phono3py and FourPhonon, phonon Boltzmann transport with three-phonon scattering and randomly sampled four-phonon processes, after a fit of force constants to given forces (15 atoms, 567 three-phonon q-points): 16 min on 16 vCPUs (AMD EPYC).", "Together these used 12 vCPU-hours."]}}